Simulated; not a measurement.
{"fragment": "Al(acac)", "formula": "AlC5H7O2", "abbreviations": {"acac": "acetylacetonate, C5H7O2"}, "face": "Rh(100)", "about": "Part of a network of reactions for the thermal atomic layer deposition of Rh on itself. The slab was cut from the crystal at rev-vdW-DF2's lattice (a = 3.811 Å), and is 7.6 Å thick, with its lowest 60% of atoms held. In rev-vdW-DF2 its surface energy is 14% above that of the lowest face that was tried, (111). In rev-vdW-DF2's tests of this slab with Cl, CO and an adatom, a finer k-mesh than the energies' moved an energy of adsorption by up to 0.01 eV (0.6%), a wider cell (where the site was the same) by 0.007 eV (0.4%), and more held layers by 0.02 eV (1.1%), where the percentages are of those energies' mean size.", "method": "Plane-wave PAW DFT. rev-vdW-DF2 made the structures and vibrations, from starts that learned potentials proposed, and r²SCAN+rVV10, optB88-vdW and RPBE are single points on those structures. optB88-vdW is close kin to rev-vdW-DF2, so their agreement shows little, and RPBE has no dispersion, so it binds large fragments too weakly. A star marks what is adsorbed. Each fragment is alone in its cell on a clean face, where a film that grows is crowded and rough. Energies are electronic, with no zero-point energy unless they say so. The slab is Rh80, with its lowest 48 atoms held, in a cell of 1.16 nm² by 25 Å, with a dipole correction. Its k-mesh is 2×2 shifted for structures and 3×3 for energies, which are extrapolated from a Gaussian smearing of 0.2 eV. Each energy had a search for lower electronic states. rev-vdW-DF2's also tested for a magnet, and the other methods have spin only where it found one. Free molecules and solids were relaxed in rev-vdW-DF2 too, in cells and meshes of their own, and each method has one cutoff for them and the slab. Atoms count as bonded within 1.22 times the sum of their covalent radii plus 0.1 Å, and hollows of different stacking aren't told apart. Wavenumbers are with the slab held still, so by the reduced mass the stretch of a bond to one of its atoms is too low, by up to about half where that atom is much the lighter.", "search": "The learned potential PET-MAD relaxed 112 starts, which were made by docking it at random sites. It then tried 96 changes to the lowest. Another learned potential relaxed 144 more starts. DFT relaxed 6 of the proposed structures. Its state came from none of those searches' starts, but from a second search or a saddle's descent.", "known_errors": ["Against 9 binding energies of H, O and small molecules on Ru, Rh and Ir, derived from measurements, the mean absolute error was 0.33 eV (29% of the mean size) in rev-vdW-DF2, 0.49 (43%) in r²SCAN+rVV10, 0.33 (29%) in optB88-vdW and 0.29 (25%) in RPBE. In rev-vdW-DF2, all of them were too strong. RPBE's error is mostly that of NH₃ and two alkanes, which it binds too weakly or not at all. In rev-vdW-DF2, 7 differences between them of over 0.2 eV (0.61 on average) were 25% off, and 100% had the right sign. So rev-vdW-DF2 missed our pass mark (0.2 eV and 25%, with differences under 50% off and 85% right in sign). Trends between faces are barely tested. No measured case had a halogen, a precursor or a large ligand, or was on Mo or a compound.", "In all 26 whole reactions that were checked against tabulated enthalpies (of metal halides, carbonyls and RuO₄), all four methods put the way from the gaseous precursor to the film too far uphill, by a mean 1.6 to 1.9 eV a molecule (47% to 57% of the mean size). Their spread doesn't show this error, and how it's shared among the steps is unknown.", "A random 75 early fragments were searched again, about three times as hard and from another seed. In rev-vdW-DF2 that found a state over 0.1 eV lower (3% of a mean formation energy) in 6 of them, by at most 0.8 eV. The larger ones among them had had about 50 to 65 starts on PET-MAD, where later ones have 112."], "first_starts_that_became_something_else_on_PET-MAD": {"Al(CH3C(O)CC(CH3)O)* + H*": 13}, "formation_energy_eV": {"reaction": "Al(solid) + 5 CH4(g) + 2 H2O(g) → Al(acac)* + 8.5 H2(g)", "rev-vdW-DF2": 1.4, "r²SCAN+rVV10": 1.57, "optB88-vdW": 1.22, "RPBE": 4.25, "range": "3.03 eV, 144% of their mean size (0.35 eV without RPBE)", "signs": "agree"}, "in_rev-vdW-DF2": {"bonded": "Al to 4 Rh; C to 1 Rh (×2); O to 1 Rh; C to 2 Rh", "bonds_to_the_slab_Å": {"Al1–Rh(s)": [2.44, 2.52, 2.52, 2.53], "C6–Rh(s)": [2.18], "O7–Rh(s)": [2.02], "C8–Rh(s)": [2.33, 2.47], "C10–Rh(s)": [2.19]}, "own_bonds_Å": {"C2–C6": 1.51, "C6–O7": 1.33, "C6–C8": 1.47, "Al1–C10": 2.47, "C8–C10": 1.46, "C10–C11": 1.51, "Al1–O15": 1.76, "C10–O15": 1.39}, "bader_charge_e": 0.81, "bader_charges_e": {"Al1": 1.91, "C2": 0.02, "C6": 0.59, "O7": -1.01, "C8": -0.12, "C10": 0.47, "C11": 0.02, "O15": -1.28}, "work_function_eV": {"clean": 5.37, "with_it": 4.89}, "d_band_centre_of_the_bonded_atoms_when_clean_eV": -1.69, "largest_move_of_a_slab_atom_Å": 0.18, "wavenumbers_cm-1": "80 93 111 154 173 187 196 210 234 237 257 268 318 352 396 448 464 562 583 720 772 852 878 936 963 973 978 1084 1147 1227 1245 1331 1334 1351 1370 1395 1411 1413 2828 2864 2921 2939 3013 3025 3044", "poses_and_their_eV_above_it_on_the_structures_mesh": [["Al to 4 Rh; C to 1 Rh (×2); O to 1 Rh; C to 2 Rh", 0.0], ["Al to 4 Rh", 0.13], ["Al to 4 Rh; C to 1 Rh (×3); O to 1 Rh", 0.19], ["Al to 4 Rh; C to 1 Rh (×2); C to 2 Rh; O to 1 Rh", 0.22]], "structure_Å": "Al1 0.00 0.00 1.62; C2 1.73 -5.38 2.87; H3 0.63 -5.44 2.89; H4 2.14 -6.30 2.42; H5 2.10 -5.32 3.91; C6 2.22 -4.16 2.11; O7 3.55 -4.08 2.01; C8 1.36 -2.98 2.10; H9 0.33 -3.17 2.41; C10 1.76 -1.59 2.33; C11 3.15 -1.21 2.78; H12 3.28 -1.52 3.84; H13 3.27 -0.12 2.72; H14 3.95 -1.73 2.22; O15 0.79 -0.82 2.97; Rh(s) -1.30 -1.44 0.01; Rh(s) -1.30 1.30 0.03; Rh(s) 1.48 -1.45 0.17; Rh(s) 1.44 1.29 0.01; Rh(s) 1.42 -4.16 0.09; Rh(s) 4.14 -4.14 0.08"}, "run_times": ["a search for a fragment's poses with the learned potential PET-MAD (95 atoms): 1,001 s on 16 vCPUs (AMD EPYC).", "relaxations with a learned potential, and not DFT (95 atoms): 21 s on one shared H100.", "rev-vdW-DF2 relaxation of a slab, 7 runs (80 to 95 atoms): 67 to 490 s each on 16 vCPUs (AMD EPYC, Intel Xeon).", "rev-vdW-DF2 single point on a slab, with a search for lower electronic states, 3 runs (80 to 95 atoms): 36 to 850 s each on 16 vCPUs (AMD EPYC, Intel Xeon).", "r²SCAN+rVV10 single point on a slab, with a search for lower electronic states, 2 runs (80 to 95 atoms): 157 to 292 s each on 16 vCPUs (AMD EPYC, Intel Xeon).", "optB88-vdW single point on a slab, with a search for lower electronic states, 2 runs (80 to 95 atoms): 129 to 136 s each on 16 vCPUs (Intel Xeon).", "RPBE single point on a slab, with a search for lower electronic states, 2 runs (80 to 95 atoms): 119 to 153 s each on 16 vCPUs (Intel Xeon).", "rev-vdW-DF2 force constants of an adsorbate by finite differences in the DFT code, 3 runs (95 atoms): 917 to 1,603 s each on 16 vCPUs (Intel Xeon)."]}